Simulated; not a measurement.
{"formula": "V12AlGe3", "space_group": "Pmmm", "property": "orbital make-up of the electronic states", "method": {"name": "r²SCAN, with Löwdin's projections of the states", "program": "our DFT code", "known_error": "In our tests on 61 crystals, our DFT code and VASP agreed within 0.05 eV on a centre and 1 point on a share nine times in ten, but another choice of orbitals often changes a share by 10 to 60% of itself, and typically moves a centre by 0.1 eV, or by 0.3 for an early metal's d and 0.7 for a metal's p."}, "notes": ["Our DFT code projects the states on free atoms' orbitals, made orthogonal by Löwdin's method, and our own script averages over energy, so counts and shares are approximate.", "A shell's centre is the mean energy of the middle 80% of its filled states, over all its element's atoms, and its marks are the means around their 10% and 90% points. Its count includes its share of the bonds, so a formally empty shell has one too.", "Energies are from the Fermi level, and states are counted down to −17 eV. A shell may have gaps between its marks, so its centre is a mean and needn't be a level. Weight in a distant band can pull a mark far out, and the centre too.", "Densities of states are of both spins, and are converged to about 5%, except beside narrow peaks and in dips. Those at the Fermi level are averaged over about 0.1 eV, so beside a steep edge they take in its tail.", "The rest of the states lies in shells that aren't named, such as most elements' outer s, or in no orbital, as between the atoms. Most metals' empty p shells aren't projected on, so their neighbours' counts and shares take in part of that weight."], "caution": "The crystal's structure or ground state is in some doubt; see the notes after the results.", "structure": {"cell": {"a": 4.766, "b": 4.766, "c": 9.497}, "sites": [["V", "2m", 0, 0.2525, 0], ["V", "2n", 0, 0.2521, 0.5], ["V", "2s", 0.5, 0, 0.1261], ["V", "2s", 0.5, 0, 0.3747], ["V", "4x", 0.2485, 0.5, 0.2517], ["Al", "1f", 0.5, 0.5, 0], ["Ge", "1h", 0.5, 0.5, 0.5], ["Ge", "2q", 0, 0, 0.251]], "relaxed_in": "r²SCAN", "starting_structure": "a calculated one from the Materials Project"}, "values": {"filled_shells": {"V 3d": {"electrons_per_atom": 4.0, "centre_eV": -1.5, "lower_mark_eV": -3.7, "upper_mark_eV": -0.3}, "Al 3p": {"electrons_per_atom": 2.6, "centre_eV": -2.6, "lower_mark_eV": -4.8, "upper_mark_eV": -0.8}, "Ge 4s": {"electrons_per_atom": 1.3, "centre_eV": -9.63, "lower_mark_eV": -10.3, "upper_mark_eV": -6.9}, "Ge 4p": {"electrons_per_atom": 3.3, "centre_eV": -3.62, "lower_mark_eV": -5.2, "upper_mark_eV": -1.5}}, "states_at_the_fermi_level_per_eV_per_atom": 1.18, "mean_states_per_eV_per_atom_in_ranges_from_the_fermi_level": {"−1.5 to 0 eV": 1.16, "−0.3 to 0 eV": 1.34, "0 to 0.3 eV": 1.04, "0 to 1.5 eV": 0.67}, "shares_at_the_fermi_level_percent": {"V 3d": 88, "Ge 4p": 3, "Al 3p": 2, "the rest": 8}, "states_at_the_fermi_level_per_eV_per_atom_of_its_element": {"V 3d": 1.38, "Al 3p": 0.33, "Ge 4s": 0.017, "Ge 4p": 0.17}}, "ground_state": {"method": "r²SCAN", "program": "our DFT code", "energy_above_hull_meV_per_atom": 26, "magnetic_order": "antiferromagnetic", "kind_of_order_is_decided_in_this_method": false}, "notes_on_the_results": {"notes": ["Within 1.5 eV of the Fermi level the density of states, per eV and atom and averaged over about 0.1 eV, is highest (1.43) at −0.20 eV. It stays above half of that from −2.38 to +0.28 eV, which reaches beyond those 1.5 eV. Within 1.5 eV of the Fermi level it is lowest (0.38) at +0.45 eV.", "The remaining notes are on the crystal's structure and ground state.", "The magnetic order is undecided, since the lowest states are too close to rank with confidence. DFT often gives a metal weak moments that the real one lacks, so this one's may not be real."]}, "run_times": {"this_property": ["Our DFT code, r²SCAN single point with density of states (32 atoms, 128 k-points, 686-point k-mesh for the density of states, spin-polarised): 17 min on 16 vCPUs (AMD EPYC)."]}}